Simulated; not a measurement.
{"formula": "CuP4Se4I", "space_group": "Cmce", "property": "phonon spectrum", "method": {"name": "harmonic phonons by finite displacements in r²SCAN+rVV10", "program": "The DFT code for the forces and phonopy 4.13 for the interpolation, with our own scripts for the force constants and sums", "known_error": "In our tests of r²SCAN on insulators without moments, the highest optical frequency at Γ, without any longitudinal shift, was typically 1.3% from the measured one (91 crystals) and the entropy at 298 K 1.2% (62), with nine in ten within about 6 and 4%, but one soft polar mode was 30% too low."}, "notes": ["The force constants are from frozen waves at 6 distinct wavevectors, on a superlattice that is at least 19 Å across.", "The LO–TO splitting is from Born charges and ε∞ found by perturbation theory with r²SCAN.", "The sums over the modes are given whether or not the crystal survives to each temperature, and leave out anharmonicity and thermal expansion.", "An instability between the calculated wavevectors could be missed, as could a weak one to a uniform strain.", "The Debye temperature is that of a Debye spectrum with the same mean frequency, and can lie far from the usual one, which rests on the sound waves.", "The dispersion's lines are in the reciprocal axes of the conventional cell, and run from Γ up to the wave that doubles the primitive cell. A point with * is interpolated, which is least sure for the lowest branches, and can make a real mode imaginary. At ζ = 0 the longitudinal modes have their shift for that direction. Only the lowest and the highest modes are listed, and … stands for the rest.", "Wavevectors q are in the reciprocal axes of the conventional cell.", "The values leave out spin–orbit coupling.", "The remaining notes are on the crystal's structure and ground state.", "r²SCAN+rVV10 puts Cu's and Ag's filled d levels too high, so such a compound's gap is typically 0.6 to 1.1 eV too narrow, and can close."], "structure": {"cell": {"a": 14.77, "b": 11.986, "c": 12.325}, "sites": [["Cu", "8d", 0.0972, 0, 0], ["P", "16g", 0.1085, 0.1476, 0.2586], ["P", "16g", 0.1819, 0.0363, 0.1454], ["Se", "8e", 0.25, 0.4059, 0.25], ["Se", "8f", 0, 0.0226, 0.3102], ["Se", "16g", 0.2028, 0.1492, 0.4061], ["I", "8f", 0, 0.1817, 0.9781]], "relaxed_in": "r²SCAN+rVV10", "starting_structure": "a calculated one from the Materials Project"}, "values": {"has_imaginary_modes": false, "highest_frequency_cm-1": 447, "optical_frequencies_at_gamma_cm-1": [24, 29, 30, 32, 34, 37, 38, 47, 48, 49, 52, 54, 54, 56, 58, 58, 59, 62, 66, 68, 69, 71, 72, 73, 75, 75, 75, 80, 85, 85, 87, 88, 89, 91, 92, 98, 98, 107, 107, 108, 111, 112, 120, 124, 125, 127, 128, 129, 129, 134, 136, 137, 139, 144, 145, 150, 153, 156, 158, 159, 161, 165, 166, 166, 168, 177, 179, 180, 184, 234, 237, 241, 245, 245, 248, 253, 254, 314, 314, 319, 319, 323, 323, 330, 336, 336, 337, 337, 339, 349, 352, 367, 371, 374, 379, 381, 381, 386, 387, 387, 387, 388, 393, 393, 396, 415, 416, 428, 429, 430, 431, 435, 435, 440, 442, 445, 447], "frequencies_at_zone_boundary_cm-1": {"q = (0, 0, 1/2)": [19, 19, 25, 25, 29, 29, 34, 34, 40, 40, 45, 45, 49, 49, 51, 51, 56, 56, 58, 58, 64, 64, 68, 68, 71, 71, 73, 73, 79, 79, 82, 82, 85, 85, 85, 85, 95, 95, 102, 102, 106, 106, 110, 110, 114, 114, 122, 122, 128, 128, 129, 129, 136, 136, 138, 138, 147, 147, 154, 154, 154, 154, 160, 160, 166, 166, 167, 167, 178, 178, 182, 182, 235, 235, 243, 243, 247, 247, 254, 254, 314, 314, 319, 319, 323, 323, 332, 332, 337, 337, 338, 338, 357, 357, 363, 363, 376, 376, 381, 381, 387, 387, 387, 387, 390, 390, 395, 395, 421, 421, 423, 423, 433, 433, 434, 434, 441, 441, 446, 446], "q = (1/2, 1/2, 1/2)": [25, 25, 32, 32, 32, 32, 40, 40, 42, 42, 49, 49, 53, 53, 53, 53, 59, 59, 59, 59, 61, 61, 63, 63, 69, 69, 73, 73, 76, 76, 79, 79, 85, 85, 89, 89, 90, 90, 101, 101, 104, 104, 104, 104, 119, 119, 120, 120, 128, 128, 133, 133, 134, 134, 137, 137, 148, 148, 153, 153, 158, 158, 160, 160, 166, 166, 166, 166, 179, 179, 180, 180, 238, 238, 241, 241, 248, 248, 251, 251, 317, 317, 317, 317, 328, 328, 331, 331, 337, 337, 338, 338, 358, 358, 358, 358, 378, 378, 379, 379, 388, 388, 388, 388, 392, 392, 393, 393, 420, 420, 423, 423, 433, 433, 434, 434, 443, 443, 444, 444], "q = (1/2, 1/2, 0)": [25, 25, 29, 29, 34, 34, 38, 38, 42, 42, 47, 47, 49, 49, 55, 55, 57, 57, 59, 59, 66, 66, 69, 69, 69, 69, 71, 71, 76, 76, 78, 78, 82, 82, 85, 85, 90, 90, 100, 100, 104, 104, 108, 108, 119, 119, 121, 121, 127, 127, 132, 132, 134, 134, 140, 140, 144, 144, 154, 154, 158, 158, 160, 160, 165, 165, 168, 168, 178, 178, 181, 181, 238, 238, 241, 241, 248, 248, 252, 252, 317, 317, 317, 317, 327, 327, 333, 333, 337, 337, 339, 339, 350, 350, 368, 368, 376, 376, 382, 382, 383, 383, 390, 390, 390, 390, 394, 394, 415, 415, 429, 429, 430, 430, 435, 435, 443, 443, 444, 444], "q = (1, 0, 0)": [27, 32, 34, 34, 36, 38, 40, 44, 45, 46, 46, 46, 46, 46, 46, 51, 52, 52, 58, 60, 61, 63, 64, 66, 67, 71, 73, 73, 74, 76, 82, 82, 84, 84, 89, 91, 92, 92, 97, 97, 102, 107, 110, 113, 116, 120, 121, 122, 124, 127, 128, 129, 133, 135, 136, 140, 146, 149, 149, 154, 154, 157, 161, 164, 164, 167, 167, 170, 176, 179, 180, 181, 237, 240, 242, 242, 245, 246, 249, 257, 315, 316, 319, 320, 323, 323, 331, 336, 337, 339, 339, 341, 349, 350, 367, 369, 376, 378, 381, 382, 382, 386, 387, 388, 390, 390, 393, 396, 414, 414, 428, 428, 430, 433, 436, 436, 441, 442, 444, 446], "q = (1, 0, 1/2)": [28, 28, 34, 34, 35, 35, 41, 41, 43, 43, 44, 44, 47, 47, 52, 52, 57, 57, 59, 59, 59, 59, 61, 61, 72, 72, 75, 75, 77, 77, 84, 84, 84, 84, 87, 87, 92, 92, 99, 99, 105, 105, 111, 111, 115, 115, 123, 123, 124, 124, 129, 129, 135, 135, 140, 140, 145, 145, 154, 154, 154, 154, 162, 162, 167, 167, 167, 167, 178, 178, 180, 180, 238, 238, 244, 244, 244, 244, 253, 253, 315, 315, 320, 320, 323, 323, 335, 335, 337, 337, 338, 338, 358, 358, 358, 358, 379, 379, 379, 379, 387, 387, 388, 388, 389, 389, 395, 395, 421, 421, 422, 422, 434, 434, 434, 434, 442, 442, 445, 445]}, "dispersion_cm-1": {"(ζ, 0, 0)": {"ζ = 0": [0, 0, 0, 24, 29, 30, 32, 34, 37, 38, 47, 48, 49, 52, 54, 55, 56, "…", 435, 440, 442, 445, 447], "ζ = 1/2*": [15, 22, 29, 32, 34, 36, 39, 40, 41, 44, 46, 48, 48, 52, 52, "…", 435, 442, 443, 444, 445], "ζ = 1": [27, 32, 34, 34, 36, 39, 40, 44, 45, 46, 46, 46, 46, 46, 46, 51, "…", 436, 441, 442, 444, 446]}, "(0, ζ, 0)": {"ζ = 0": [0, 0, 0, 24, 29, 30, 32, 34, 37, 38, 47, 48, 49, 52, 54, 55, 56, "…", 435, 440, 442, 445, 447], "ζ = 1/2*": [20, 22, 25, 30, 34, 35, 37, 38, 40, 43, 47, 47, 48, 51, 51, "…", 436, 440, 442, 445, 447], "ζ = 1": [27, 32, 34, 34, 36, 39, 40, 44, 45, 46, 46, 46, 46, 46, 46, 51, "…", 436, 441, 442, 444, 446]}, "(0, 0, ζ)": {"ζ = 0": [0, 0, 0, 24, 29, 30, 32, 34, 37, 38, 47, 48, 49, 52, 54, 55, 56, "…", 435, 440, 442, 445, 447], "ζ = 1/4*": [11, 13, 19, 26, 26, 29, 34, 36, 36, 38, 45, 48, 49, 51, 51, "…", 435, 440, 442, 445, 447], "ζ = 1/2": [19, 19, 25, 25, 29, 29, 34, 34, 40, 40, 45, 45, 49, 49, 51, 51, 56, 56, 58, 58, 64, 64, 68, 68, 71, 71, 73, 73, 79, 79, "…", 423, 423, 433, 433, 434, 434, 441, 441, 446, 446]}}, "density_of_states": {"bin_width_cm-1": 25, "percent_of_modes": [1, 10, 12, 9, 7, 8, 8, 3, 0, 5, 2, 0, 4, 6, 3, 10, 2, 8]}, "mean_frequency_cm-1": 201, "mean_frequency_by_element_cm-1": {"Cu": 137, "P": 313, "Se": 137, "I": 77}, "debye_temperature_of_the_mean_frequency_K": 387, "widest_gap_cm-1": 57, "branch_groups": [{"branches": 72, "range_cm-1": [0, 184], "kinetic_energy_percent": {"Se": 54, "I": 17, "Cu": 16, "P": 13}}, {"branches": 8, "range_cm-1": [234, 257], "kinetic_energy_percent": {"P": 54, "Se": 42}}, {"branches": 12, "range_cm-1": [314, 342], "kinetic_energy_percent": {"P": 76, "Se": 24}}, {"branches": 16, "range_cm-1": [349, 396], "kinetic_energy_percent": {"P": 84, "Se": 15}}, {"branches": 12, "range_cm-1": [414, 447], "kinetic_energy_percent": {"P": 96}}], "zero_point_energy_meV_per_atom": 37.5, "vibrational_free_energy_meV_per_atom": {"50 K": 36, "100 K": 31, "200 K": 10, "298 K": -21, "600 K": -156, "1000 K": -395}, "vibrational_entropy_J_per_K_mol_atoms": {"50 K": 6.0, "100 K": 13.8, "200 K": 25.8, "298 K": 34.3, "600 K": 50.8, "1000 K": 63.3}, "isochoric_heat_capacity_J_per_K_mol_atoms": {"50 K": 8.5, "100 K": 14.2, "200 K": 20.2, "298 K": 22.4, "600 K": 24.3, "1000 K": 24.7}, "isochoric_specific_heat_at_298_K_J_per_g_K": 0.356, "mean_on_site_force_constant_N_per_m": {"Cu": 84, "P": 207, "Se": 132, "I": 58}, "rms_displacement_along_one_axis_at_298_K_Å": {"Cu": 0.136, "P": 0.129, "Se": 0.147, "I": 0.151}, "rms_displacement_along_one_axis_at_0_K_Å": {"Cu": 0.051, "P": 0.053, "Se": 0.051, "I": 0.048}, "rms_displacement_by_axis_at_298_K_Å": {"Cu": {"a": 0.122, "b": 0.163, "c": 0.117}, "P": {"a": 0.107, "b": 0.153, "c": 0.124}, "Se": {"a": 0.129, "b": 0.164, "c": 0.145}, "I": {"a": 0.135, "b": 0.148, "c": 0.167}}}, "ground_state": {"method": "r²SCAN+rVV10", "program": "dft", "energy_above_hull_meV_per_atom": 0, "magnetic_order": "none"}, "notes_on_the_results": {"notes": ["The optical frequencies at Γ are without the shift of the longitudinal modes, which takes none above the highest.", "The zone's boundary is listed only where a wave doubles the cell. The softest mode there has 48% of its kinetic energy on Se, 23% on I, 18% on P and 11% on Cu, and moves the atoms mostly along b."]}, "run_times": {"this_property": ["r²SCAN+rVV10 single point, 144 runs: from 32 s (40 atoms, 32 k-points) to 5.2 min (80 atoms, 16 k-points) on 16 vCPUs, summing to 5.5 h.", "r²SCAN DFPT permittivity and Born charges with their ground state (40 atoms, 16 k-points, further k-points of its own for the field's response): 7.6 min on 4 vCPUs (Intel Xeon Platinum 8488C).", "phonopy, phonon spectrum and thermal properties from given force constants (40 atoms): 8 s on 4 vCPUs (AMD EPYC).", "phonopy, phonon density of states from given force constants (40 atoms): 3 s on 4 vCPUs (AMD EPYC).", "phonopy, phonon dispersion from given force constants (40 atoms): 3 s on 4 vCPUs (AMD EPYC).", "Together these used 89 vCPU-hours."]}}